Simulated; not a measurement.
{"formula": "MgRh4Zn2Ga", "space_group": "P4/mmm", "property": "orbital make-up of the electronic states", "method": {"name": "r²SCAN, with Löwdin's projections of the states", "program": "our DFT code", "known_error": "In our tests on 61 crystals, our DFT code and VASP agreed within 0.05 eV on a centre and 1 point on a share nine times in ten, but another choice of orbitals often changes a share by 10 to 60% of itself, and typically moves a centre by 0.1 eV, or by 0.3 for an early metal's d and 0.7 for a metal's p."}, "notes": ["Our DFT code projects the states on free atoms' orbitals, made orthogonal by Löwdin's method, and our own script averages over energy, so counts and shares are approximate.", "A shell's centre is the mean energy of the middle 80% of its filled states, over all its element's atoms, and its marks are the means around their 10% and 90% points. Its count includes its share of the bonds, so a formally empty shell has one too.", "In our tests against measurement (in arXiv:1505.05245 and arXiv:2007.11150), r²SCAN put the d states of Zn and Cd 1.6 to 3.2 eV too high.", "Energies are from the Fermi level, and states are counted down to −12 eV, or −17 for Zn 3d, Ga 4s and Ga 4p. A shell may have gaps between its marks, so its centre is a mean and needn't be a level. Weight in a distant band can pull a mark far out, and the centre too.", "Densities of states are of both spins, and are converged to about 5%, except beside narrow peaks and in dips. Those at the Fermi level are averaged over about 0.1 eV, so beside a steep edge they take in its tail.", "The rest of the states lies in shells that aren't named, such as most elements' outer s, or in no orbital, as between the atoms. Most metals' empty p shells aren't projected on, so their neighbours' counts and shares take in part of that weight."], "values": {"filled_shells": {"Rh 4d": {"electrons_per_atom": 8.7, "centre_eV": -2.05, "lower_mark_eV": -4.4, "upper_mark_eV": -0.6}, "Zn 3d": {"electrons_per_atom": 10.0, "centre_eV": -6.77, "lower_mark_eV": -6.9, "upper_mark_eV": -6.0}, "Ga 4s": {"electrons_per_atom": 1.2, "centre_eV": -7.07, "lower_mark_eV": -8.8, "upper_mark_eV": -2.8}, "Ga 4p": {"electrons_per_atom": 2.4, "centre_eV": -3.77, "lower_mark_eV": -6.6, "upper_mark_eV": -0.9}}, "states_at_the_fermi_level_per_eV_per_atom": 0.37, "mean_states_per_eV_per_atom_in_ranges_from_the_fermi_level": {"−1.5 to 0 eV": 1.22, "−0.3 to 0 eV": 0.42, "0 to 0.3 eV": 0.35, "0 to 1.5 eV": 0.22}, "shares_at_the_fermi_level_percent": {"Rh 4d": 70, "Ga 4p": 7, "Ga 4s": 1, "Zn 3d": 1, "the rest": 20}, "states_at_the_fermi_level_per_eV_per_atom_of_its_element": {"Rh 4d": 0.52, "Zn 3d": 0.018, "Ga 4s": 0.039, "Ga 4p": 0.2}}, "structure": {"cell": {"a": 4.25, "c": 6.038}, "sites": [["Mg", "1a", 0, 0, 0], ["Rh", "4i", 0, 0.5, 0.2584], ["Zn", "1b", 0, 0, 0.5], ["Zn", "1c", 0.5, 0.5, 0], ["Ga", "1d", 0.5, 0.5, 0.5]], "relaxed_in": "r²SCAN", "starting_structure": "a calculated one from the Open Quantum Materials Database"}, "ground_state": {"method": "r²SCAN", "program": "our DFT code", "energy_above_hull_meV_per_atom": 3, "magnetic_order": "none"}, "notes_on_the_results": {"notes": ["Within 1.5 eV of the Fermi level the density of states, per eV and atom and averaged over about 0.1 eV, is highest (1.86) at −0.95 eV. It stays above half of that from −2.08 to −0.38 eV, which reaches beyond those 1.5 eV. Within 1.5 eV of the Fermi level it is lowest (0.13) at +0.85 eV."]}, "run_times": {"this_property": ["Our DFT code, r²SCAN single point with density of states (8 atoms, 384 k-points, 2,816-point k-mesh for the density of states): 13 s on 16 vCPUs (AMD EPYC)."]}}